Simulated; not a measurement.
{"formula": "Rb", "space_group": "Fm-3m", "property": "relaxed structure and formation energy", "method": {"name": "r²SCAN", "program": "dft", "known_error": "On elements in our tests, it missed measured volumes by 1.5% on average. Its competing phases and elements may have used one too. Put on one zero, their energies agreed within 0.13 meV per atom in nine of ten, but about one magnetic run in fifty ended in another state."}, "notes": ["A learned potential took the relaxation's first steps, and DFT finished it. No distortion of lower symmetry was looked for, except any that an order of spins or orbitals brings, so the crystal may be unstable against one.", "The hull is built from a list of measured and predicted phases of these elements, in the same method. Most of those were relaxed by a learned potential and then loosely by DFT, which in a few left the potential's cell as it was.", "The states at the Fermi level are averaged over about 0.1 eV.", "The formation energy is relative to bcc Rb.", "The relaxed crystal is itself among the listed phases, one from the Materials Project."], "structure": {"cell": {"a": 7.252}, "sites": [["Rb", "4a", 0, 0, 0]], "relaxed_in": "r²SCAN", "before_relaxation": {"source": "a calculated one from the Materials Cloud three-dimensional crystals database, as copied in the data set Massive Atomic Diversity", "space_group": "Fm-3m", "cell": {"a": 7.015}, "sites": [["Rb", "4a", 0, 0, 0]]}}, "values": {"formation_energy_eV_per_atom": 0.0, "energy_above_hull_meV_per_atom": 0, "cohesive_energy_eV_per_atom": 0.75, "band_gap_eV": 0.0, "states_at_fermi_level_per_eV_per_atom": 0.84, "unenhanced_sommerfeld_coefficient_mJ_per_K2_per_mol_of_atoms": 1.98, "density_g_per_cm3": 1.49, "volume_Å3_per_atom": 95.33, "magnetic_order": "none", "dimensions_of_bonding": 3, "is_polar": false, "nearest_neighbours_Å": {"Rb–Rb": 5.13}, "neighbours": {"Rb": "12 Rb at 5.13 Å [cuboctahedron]"}}, "measured": ["Measured on Rb (Im-3m): Sommerfeld coefficient 2.41 mJ/(K²·mol of atoms) (low-temperature calorimetry).", "Measured on Rb (bcc, Im-3m): Sommerfeld coefficient 2.4 mJ/(K²·mol of atoms).", "Measured on Rb (Im-3m): band gap 0 eV (a metal, no gap).", "Measured on Rb (Im-3m): cohesive energy 0.852 eV per atom (0 K).", "Measured on Rb (Im-3m): cohesive energy 82.2 kJ/mol, or 0.852 eV per atom.", "Measured on Rb (Im-3m): cohesive energy 19.6 kcal/mol (heat of atomization).", "Measured on Rb (Im-3m): density 1.533 g/cm³ (293 K, X-ray).", "Measured on Rb (body-centered cubic, Im-3m): density 1.532 g/cm³.", "Measured on Rb (Im-3m): density 1.59 g/cm³.", "Measured on Rb (Im-3m): volume 88.37 Å³/atom (77 K, diffraction).", "Measured on Rb (Im-3m): volume 88.56 Å³/atom (90 K, diffraction).", "Measured on Rb (Im-3m): volume 88.23 Å³/atom (77 K, diffraction)."], "notes_on_the_results": {"notes": ["Another structure of this formula, a measured one (COD 9012877) in space group Im-3m, lies 2 meV per atom below the crystal, which counts as a tie, and has nearly the same volume.", "No moments survive from a start with parallel spins."]}, "run_times": {"relaxation_and_ground_state": ["r²SCAN single point (1 atom, 5×5×5 k-mesh, spin-polarised): 8 s on 4 vCPUs (AMD EPYC).", "r²SCAN relaxation, 2 runs (1 atom): 10 s (1,024 k-points, 4 steps) and 10 s (13×13×13 k-mesh, 2 steps) on 4 vCPUs (AMD EPYC).", "r²SCAN single point with band energies (1 atom, 8×8×8 k-mesh, bands at 96 k-points): 8 s on 4 vCPUs (AMD EPYC).", "Together these used 2.4 vCPU-minutes."]}}